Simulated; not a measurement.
{"property": "core-level binding energies and their shifts (XPS)", "surface": "hydroxylated monoclinic ZrO₂(-111), with 4.5 bridging OH per nm²", "species": "SiHMe3 (trimethylsilane), adsorbed whole. 1 of its H is bonded to 1 Zr of the surface.", "structure_from": "r²SCAN+rVV10 in our DFT code relaxed it, after a search with a learned potential. It's the lowest structure found in which the adsorbate stays whole, and its reactions, which may lead lower, weren't searched for. In that functional it lies at -0.70 eV from the clean slab and the free adsorbate.", "series": ["Core levels after adsorption of trimethylsilyl compounds, Me3SiX, on hydroxylated monoclinic ZrO₂(-111), with 4.5 bridging OH per nm², changing the group X", "Core levels after adsorption of the methylsilanes on hydroxylated monoclinic ZrO₂(-111), with 4.5 bridging OH per nm², changing the number of methyl groups", "Core levels after adsorption of SiHMe3 on hydroxylated crystalline oxides, changing the oxide", "Core levels after adsorption of SiHMe3 on monoclinic ZrO₂(-111), changing how the surface is ended"], "slab": "The slab was cut from the bulk crystal, with 3 trilayers, of which the lowest is held. Water was split on it, at places that were sought with the learned potential PET-MAD and ranked in r²SCAN+rVV10. Its back has the same ending, which is held too. Here its cell has 22 H, 78 O, 36 Zr, Si and 3 C in all, on 1.33 nm², which makes 0.75 of the added species per nm². Every OH bridges two Zr, whereas half of those on the like face of HfO₂ are terminal, so the two differ in their sites as well as their cation.", "definition": "A binding energy is the energy that takes one electron out of that atom's core shell, with the other electrons relaxed and the nuclei held, as in the main line of an X-ray photoelectron spectrum (XPS). It counts from the clean face's vacuum level, with the substrate's own lines held where they are on the clean face, as spectra are aligned in practice. A measured spectrum counts from the sample's Fermi level, and so lies several eV lower, so it's the distances between the lines here, the substrate's included, that compare with one. A shift is this line less the other, so that a positive one is a higher binding energy. Its initial-state part is the change in the depth of the shell's Kohn–Sham level without a hole, and its final-state part is the rest, which is negative where the hole is better screened. Satellites, multiplets and vibrations are left out.", "method": "Plane-wave PAW DFT in VASP 6.6.1, in r²SCAN, HSE06 and PBEsol, all on that one structure, with a cutoff of 450 eV, real-space projectors, Gaussian smearing of 0.05 eV, the Γ point, and the Coulomb kernel cut off across the vacuum. The PAW files are H, O, Zr_sv, Si_GW and C. Each energy is the difference of two self-consistent total energies, with and without the hole (ΔSCF). The hole is spherical and has no spin, and the rest of the core is frozen. The runs have no spin. The electron leaves the slab. Our own classical correction turns the thin slab, with a hole in every cell, into a thick solid with one hole. It treats the hole as a charge in a layered dielectric (after Komsa and Pasquarello, Phys. Rev. Lett. 110, 095505, 2013), whose permittivity is the slab's own answer to a field in r²SCAN. With a hole the bands' fillings are held, with few or no empty bands, so VASP's warnings of too few bands and of their order are expected. The energy is minimised until a step gains under 3 meV, or for at most 16 steps (twice, if those still gain over 30), in PBEsol from the ground state's orbitals, and then in each other functional from the last one's. That aims at the state which grows out of the ground state, though where the hole pulls an empty level down, electrons can drift into it. Charges are Bader's, from critic2, and count the hole's own. They're only a rough guide to a shift, since a hole makes its atom's basin swell, and the border between two atoms of one element moves easily. So a species' gain of Bader electrons overstates what the hole draws from the slab, most of all where its atom is bonded to the surface. A bond here is a distance within about 0.4 Å of the sum of two covalent radii.", "scale": "The calculation gives only differences, so each functional is made to match one measured line of each element, which no shift depends on: Si 2p3/2 at 107.1 eV in SiH4 gas (our estimate from the 107.3 eV that Ozaki et al., 2016 give for Si 2p, which we take for the doublet's centre); C 1s at 290.84 eV in CH4 gas (as given by Wang and Chong, 2025); Zr 3d5/2 at 178.8 eV from the Fermi level in zirconium (as given by the X-Ray Data Booklet), with HSE06 made to match r²SCAN on ZrCl4 gas instead; O 1s at 539.9 eV in H2O gas (as given by Ozaki et al., 2016). ", "known_errors": "Our lab check was on OH, water and small molecules on oxides, half of them on TiO₂. r²SCAN missed 14 measured shifts between two lines of one element in one sample by 0.30 eV on average, or 11% of their mean size (HSE06 by 0.31 eV and PBEsol by 0.29 eV), and by 1.1 at most, and had the right sign in 14 of the 14 of 0.2 eV or more. It missed 4 distances between lines of unlike elements by 0.34 eV on average, or 0.16% (HSE06 by 0.26 eV and PBEsol by 0.53 eV), and by 0.5 at most. That met our own marks. It had no case like this one, with such a species on this sort of substrate, so these values' errors may be larger. A transition metal's own line in a compound is less sure: r²SCAN missed 6 measured shifts of Ti, Cr, Fe and Co between gases by 0.45 eV on average, or 18% (HSE06 by 0.30 eV). The scale of Zr is set in a metallic crystal, and carries over to other materials less well. On such scales r²SCAN's binding energies of gases were off from measurements by -0.1 to +0.1 eV for Sn, -1.2 to -0.3 eV for Ti, -1.1 to -0.3 eV for Cr, +0.3 to +0.4 eV for Fe and +0.2 to +0.9 eV for Co (at most 0.3%), and no other element was tested. A distance between such a line and another element's has that error too, and shifts between like compounds should be surer. On the molecules by which we chose the PAW files, r²SCAN's shifts differed on average from those of all-electron PySCF, whose whole core relaxes, by 0.18 eV for Si (7%; 6 molecules; 0.11 eV in the final-state part alone), 0.05 eV for C (1%; 10 molecules; 0.03 eV in the final-state part alone), 0.05 eV for Zr (2%; 4 molecules; 0.05 eV in the final-state part alone) and 0.03 eV for O (2%; 8 molecules; 0.05 eV in the final-state part alone). In tests on a few insulators and semiconductors, a line moved by 0.03 eV on average and 0.16 at most with the holes twice as far apart, at the same coverage (21 holes, in PBEsol); by 0.03 eV on average and 0.10 at most with a thicker slab (9 holes, in PBEsol); by 0.01 eV on average and 0.08 at most with a finer k-mesh (15 holes, in PBEsol); by 0.03 eV on average and 0.13 at most with a cutoff of 600 eV and exact projectors (9 holes, in r²SCAN). Between our thin slabs of one compound, the distance of the substrate's own lines from each other varies by up to about 0.4 eV (0.7 in SrTiO₃). No shift of a surface species from a free molecule was checked against measurements, and such a one also has the error of the face's vacuum level. The lines are for this coverage, and include the field of the species in the other cells. In three PBEsol tests outside metals, a quarter of the coverage moved a line by 0.14 to 0.37 eV, or 14 to 27% of the species' change to the vacuum level. A line also depends on its structure: bonds 0.02 Å shorter moved one molecule's Hf 4f by 0.22 eV.", "substrate": {"about": "Its own lines are of a hole on one atom near the clean slab's middle, which is only 5 Å under its outermost atoms, moved by their initial-state shifts to the mean of that element's atoms there.", "binding_energy_eV": {"Zr 3d5/2": {"r²SCAN": 186.1, "HSE06": 186.12, "PBEsol": 185.78}, "O 1s": {"r²SCAN": 534.66, "HSE06": 534.63, "PBEsol": 534.83}}, "standard_deviation_of_those_atoms'_levels_in_r²SCAN_eV": {"Zr": 0.05, "O": 0.22}, "electronic_permittivity_in_the_slab's_middle_in_r²SCAN": 4.9, "change_of_the_vacuum_level_from_the_clean_face's_in_r²SCAN_eV": -0.33}, "lines": [{"line": "Si 2p3/2", "atom": "Si1", "which_is": "Si in SiHMe3, bonded to H and 3 C", "atoms_like_it_with_itself": 1, "bond_lengths_ang": {"H": [1.5], "C": [1.86, 1.86, 1.87]}, "height_over_the_clean_face's_outermost_heavy_atom_ang": 1.9, "binding_energy_eV": {"r²SCAN": 105.45, "HSE06": 105.49, "PBEsol": 105.41}, "shifts": [{"from": "free SiHMe3's Si bonded to H and 3 C", "eV": {"r²SCAN": -0.52, "HSE06": -0.49, "PBEsol": -0.58}, "initial-state_part_in_r²SCAN_eV": 0.67, "final-state_part_in_r²SCAN_eV": -1.19}], "in_r²SCAN": {"bader_charge_without_and_with_the_hole_e": [2.76, 1.82], "species'_gain_of_bader_electrons_with_the_hole": 0.1, "correction_for_the_hole's_images_already_included_eV": 2.8}}, {"line": "C 1s", "atom": "C2", "which_is": "C in SiHMe3, bonded to 3 H and Si", "atoms_like_it_with_itself": 3, "bond_lengths_ang": {"H": [1.09, 1.09, 1.09], "Si": [1.86]}, "height_over_the_clean_face's_outermost_heavy_atom_ang": 2.9, "binding_energy_eV": {"r²SCAN": 289.35, "HSE06": 289.39, "PBEsol": 289.36}, "shifts": [{"from": "free SiHMe3's C bonded to 3 H and Si", "eV": {"r²SCAN": -0.58, "HSE06": -0.55, "PBEsol": -0.62}, "initial-state_part_in_r²SCAN_eV": 0.42, "final-state_part_in_r²SCAN_eV": -1.0}], "in_r²SCAN": {"bader_charge_without_and_with_the_hole_e": [-0.77, -1.4], "species'_gain_of_bader_electrons_with_the_hole": 0.07, "range_of_the_like_atoms'_initial-state_shifts_from_this_one_eV": [0.0, 0.08], "correction_for_the_hole's_images_already_included_eV": 2.92}}, {"line": "Zr 3d5/2", "atom": "Zr3", "which_is": "surface Zr bonded to 6 O and H", "atoms_like_it_with_itself": 1, "bond_lengths_ang": {"O": [2.0, 2.05, 2.09, 2.11, 2.23, 2.32], "H": [2.26]}, "height_over_the_clean_face's_outermost_heavy_atom_ang": -1.6, "binding_energy_eV": {"r²SCAN": 185.83, "HSE06": 185.84, "PBEsol": 185.53}, "shifts": [{"from": "the substrate's own line", "eV": {"r²SCAN": -0.27, "HSE06": -0.28, "PBEsol": -0.25}, "initial-state_part_in_r²SCAN_eV": -0.35, "final-state_part_in_r²SCAN_eV": 0.08}], "in_r²SCAN": {"bader_charge_without_and_with_the_hole_e": [2.61, 2.67], "correction_for_the_hole's_images_already_included_eV": 2.28}}], "agreement_of_the_functionals": {"shifts_whose_sign_they_agree_on": 3, "shifts_whose_sign_they_disagree_on": 0, "their_mean_span": "0.06 eV, or 14% of the shifts' mean size"}, "clean_face's_top_atoms'_binding_energies_in_r²SCAN_eV": ["Zr bonded to 7 O, 1.2 Å deep: 186.55", "Zr bonded to 6 O, 1.7 Å deep: 185.88", "Zr bonded to 7 O, 2.0 Å deep: 186.24"], "structure": {"about": "In Å, with z along the outward normal. The atoms with lines are numbered, and the rest of the species and the slab's nearest atoms follow.", "cell_ang": [[11.97, 0.0, 0.0], [-4.981, 11.115, 0.0], [0.0, 0.0, 24.0]], "atoms": ["Si1 0.00 0.00 0.00", "C2 0.93 1.29 0.97", "Zr3 -0.25 -0.12 -3.54", "H 0.48 0.15 -1.41", "H 2.01 1.14 0.89", "H 0.67 1.26 2.03", "H 0.70 2.28 0.58", "C 0.44 -1.74 0.52", "H 1.49 -1.94 0.34", "H -0.15 -2.47 -0.04", "H 0.24 -1.90 1.58", "C -1.84 0.30 0.03", "H -2.35 -0.52 -0.48", "H -2.22 0.33 1.06", "H -2.08 1.25 -0.45", "O -0.31 -0.51 -5.49", "O -0.66 1.86 -3.19", "H -3.96 -0.14 -1.69", "O 1.74 0.50 -3.73", "O -1.52 -1.63 -2.82", "O 1.00 -1.92 -3.12", "O -2.40 0.36 -4.24", "O -1.84 3.45 -1.90", "O -4.46 -0.81 -2.17", "H 1.70 -3.89 -1.65", "H 3.29 0.51 -1.54", "H -2.98 -3.21 -1.52", "O 1.86 2.87 -2.18", "H 2.38 3.50 -1.66", "H -2.29 4.21 -1.51", "O 1.20 -4.53 -2.17", "Zr -0.54 -3.55 -3.16", "O 3.76 -0.25 -1.91", "O -2.51 -3.96 -1.90", "Zr 2.91 -1.30 -3.63", "Zr -2.06 0.47 -6.35", "Zr -3.32 -1.60 -3.91", "Zr -2.73 2.41 -3.62"]}, "run_times": ["the ground state of a slab in VASP, in PBEsol and then r²SCAN and then HSE06, with its answer to a field (140 atoms): 2,439 s on 16 vCPUs (AMD EPYC).", "a core hole of a slab in VASP, in PBEsol and then r²SCAN and then HSE06, 3 runs (140 atoms): 2,137 to 2,783 s each on 16 vCPUs (AMD EPYC, Intel Xeon)."]}